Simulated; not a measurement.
{"series": "one dangling bond's passivants (at H194, a dangling bond on O, backed by one Hf) in a stack of amorphous HfO₂ on monolayer WS₂, by the passivant", "what_changes": "the passivant", "about": "These values are gathered from the members' own records, and the series may have further members that aren't given here. A pair of members is compared in the methods that have both. The methods disagree on it if two put it in opposite orders, each by more than any stated margin, and it's otherwise too close to tell if one is within that margin. Signs are counted likewise. A percentage is null where the mean size is within the margin. Agreement between methods doesn't show that they're right.", "quantities": [{"quantity": "the energy that passivation takes up, in eV, with atoms exchanged with their elements and the Fermi level at mid-gap in monolayer WS₂", "methods_and_checks": ["Plane-wave PAW DFT, with waves that fade out about a cutoff of 510 eV and end at 561, the one k-point (¼, ¼, ¼) and 0.01 eV of Gaussian smearing. The meta-GGA r²SCAN and the screened hybrid HSE06 each relaxed all the atoms, at a fixed lattice. In this stack r²SCAN has rVV10 and HSE06 has D3(BJ), and the others have no dispersion. In the model that corrects for periodic images, the sheet has its bulk crystal's permittivities over one layer's spacing, and a further 0.6 Å of vacuum, with smoothed edges, parts it from the insulator on each side. That width was fitted to the far atoms' potentials in 58 charged states of such stacks with glasses, and in five with h-BN. The learned potential PET-MAD proposed the forms. Each defect is in its lowest held charge, and a group such as OH is whole unless a note says otherwise. A layer's band edges are calculated apart, in the same functional on a k-mesh, and lined up by the potential at its inner atoms. They are the bulk material's, and lack a thin layer's confinement, though a monolayer's are those of the lone sheet. A crystal's have r²SCAN's shift from spin–orbit coupling, which nothing else has, and a glass's lie in the tails of its bands. Against 10 measured activation energies of H₂'s reaction with dangling bonds and of the H's loss, with zero-point terms, HSE06 was 0.35 eV off on average (16% of their size). That missed our marks, but beat predicting no change between like cases. The others' mean misses were: HISS 0.36 eV (17%), r²SCAN 0.39 eV (18%). At the Si and Ge of a channel, its barriers counted from H₂ in the gas were on average 0.33 eV too low (21%), and its energies to free an H atom 0.48 eV too high (18%). Some of the measured barriers count from H₂ dissolved in the oxide, which could move that first error by 0.1 eV (6%) either way. Those are all in Si, SiGe, SiC or SiO₂, and no other material's, passivant's or step's energy was checked. r²SCAN's anharmonic X–H stretches were on average 2.6% from 12 measured ones, some of them on free surfaces. That failed our check, as it did no better between like cases than predicting no change. Against 10 measured levels of dangling bonds at Si and SiC under SiO₂, HSE06 was 0.58 eV off on average (28% of the gap). That failed our check, as it did no better between like cases than predicting no change. On Si its +1/0 levels were on average 0.31 eV too low (28%), and its 0/−1 levels 0.13 eV too high (12%). On SiC those of a C adatom over a second-layer C, which may not be the measured centre, were 2.01 eV too high (62%). Against 46 measured levels of main-group defects in bulk crystals, placed in the middle of such stacks' channels, HSE06 gave a value for 43, and was 0.13 eV off on average (7% of the gap). That missed our marks, but beat predicting no change between like cases. Against 24 measured levels of transition metals placed likewise, HSE06 was 0.18 eV off on average (13% of the gap). That passed our check. Against 9 measured levels in insulators, which are less surely assigned, HSE06 gave a value for 7, and was 0.54 eV off on average (8% of the insulator's calculated gap), mostly too low. That missed our marks, but beat predicting no change between like cases. Against 36 measured valence offsets at insulators, HSE06 was 0.73 eV off on average (36% of their size), mostly too low. That missed our marks, but beat predicting no change between like cases. HSE06's isotropic hyperfine couplings were a median of 22% from 9 measured ones. That missed our marks, but beat predicting no change between like cases."], "members": [{"member": "Cl in place of the O", "note": "At mid-gap HSE06 has the charge −1 when bare, and 0 with the passivant.", "HSE06": -1.07, "HISS": -0.81, "r²SCAN": -0.64}, {"member": "F in place of the O", "note": "At mid-gap HSE06 has the charge −1 when bare, and 0 with the passivant.", "HSE06": -3.13, "HISS": -3.39, "r²SCAN": -2.87}, {"member": "H", "note": "At mid-gap HSE06 has the charge −1 when bare, and 0 with the passivant.", "HSE06": -2.43, "HISS": -2.53, "r²SCAN": -2.07}], "agreement": {"margin": 0.05, "all methods": {"on_each_member's_sign": {"agree": 3, "disagree": 0}, "on_each_pair's_order": {"agree": 3, "disagree": 0}}, "HISS against HSE06": {"on_each_member's_sign": {"agree": 3, "disagree": 0}, "on_each_pair's_order": {"agree": 3, "disagree": 0}, "mean_difference": -0.0333, "mean_absolute_difference_as_percent_of_the_mean_size": 9.4, "mean_absolute_difference_in_changes_between_members_as_percent_of_their_mean_size": 25.2}, "r²SCAN against HSE06": {"on_each_member's_sign": {"agree": 3, "disagree": 0}, "on_each_pair's_order": {"agree": 3, "disagree": 0}, "mean_difference": 0.35, "mean_absolute_difference_as_percent_of_the_mean_size": 15.8, "mean_absolute_difference_in_changes_between_members_as_percent_of_their_mean_size": 8.3}}}]}